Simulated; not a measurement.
{"formula": "Sc5Al2Sn", "space_group": "I4/mcm", "property": "optical response and colour of a metal", "method": {"name": "r²SCAN", "program": "dft", "known_error": "In our tests on 21 metals, its reflectance near 633 nm missed the measured one by 4 percentage points in the median, but by 19 to 28 in copper, TiN and AuAl₂, and in an earlier test by 38 in VN."}, "notes": ["The spectrum is that of independent particles, without local fields or spin–orbit coupling. The free electrons' damping isn't calculated, but taken as 0.1 eV. The transitions between bands are smeared by 0.1 eV, and their lifetimes, which would smooth peaks and dips, are left out.", "A reflectance is a flat surface's at normal incidence, and the colour is that of its mirror reflection in daylight. They and ε are means over polarisations. The film is free-standing and has that mean ε, and the sunlight is AM1.5G. The sphere is far smaller than the wavelength, and a value for a range is a mean over photon energy.", "The lowest plasmon is taken as the first energy at which ε₁ rises through zero with an ε₂ under 2, or under 5 if that zero is sharp. The strongest peak of energy loss can lie far higher. Over 8 eV ε₁ often grazes zero, so the plasmon can be many eV wide, and another zero could have counted. Its energy hasn't been tested against measurement."], "structure": {"cell": {"a": 7.621, "c": 12.128}, "sites": [["Sc", "4c", 0, 0, 0], ["Sc", "16l", 0.158, 0.658, 0.1489], ["Al", "8h", 0.3654, 0.8654, 0], ["Sn", "4a", 0, 0, 0.25]], "relaxed_in": "r²SCAN", "starting_structure": "a calculated one from the Alexandria database"}, "values": {"unscreened_plasma_energy_of_free_electrons_eV": 1.92, "least_unscreened_plasma_energy_over_polarisations_eV": 1.8, "polarisation_of_plasmon_and_onset": "none, as they are those of the mean ε", "lowest_plasmon_eV": 14.01, "interband_onset_eV": null, "reflectance_percent": {"450 nm": 44, "550 nm": 45, "633 nm": 50, "650 nm": 52}, "permittivity_at_633_nm": {"ε1": -2.8, "ε2": 13}, "interband_ε2": {"0.5 eV": 53, "0.75 eV": 43, "1 eV": 43, "1.25 eV": 33, "1.5 eV": 20, "2 eV": 12, "3 eV": 9.4, "5 eV": 7.4}, "plasmonic_quality_−ε1/ε2_at_633_nm": 0.21, "colour_CIELAB": {"L*": 73, "a*": 4, "b*": 1, "C*": 4}, "sunlight_absorbed_by_an_opaque_piece_percent": 45, "daylight_through_a_10_nm_film_percent": 37, "width_of_hyperbolic_range_eV": 0.0, "absorption_of_a_small_sphere_in_water_um2_per_um3": {"400 to 700 nm": 21, "700 to 1350 nm": 6.2}, "mean_interband_ε2_from_800_to_2500_nm": 38}, "ground_state": {"method": "r²SCAN", "program": "dft", "energy_above_hull_meV_per_atom": 30, "magnetic_order": "none"}, "notes_on_the_results": {"notes": ["The free electrons' plasma energy is 1.92 eV (2.0 across c and 1.8 along c). The mean ε₁ first rises through zero at 0.23 eV, but with an ε₂ of 114 that is too damped to count as a plasmon. The lowest zero that is sharp, or has little loss, is the plasmon at 14.01 eV.", "Up to 8 eV, the mean ε₂ of the transitions between bands has a local peak of 9.3 at 5.8 eV. It is already over 1 at 0.3 eV, the lowest energy that is looked at, so no onset is given. A clear window, in which it stays under 1 just above the plasmon, is looked for only where the plasmon lies under 5 eV.", "At 633 nm, by axis, ε is −1.2 + 10i across c and −5.9 + 19i along c. Depending on the polarisation, it reflects 45% across c and 59% along c, a contrast of 15 points by the unrounded values.", "The absorption of a small sphere of it in water has no strong, clear peak between 0.5 and 5 eV, but rises to 52 μm² per μm³ by 5 eV. The sphere's plasmon needs ε₁ near −3.5 and a small ε₂.", "From 2.03 eV to 3.46 eV, ε₁ is negative for one polarisation and positive for another, and that is the widest of several such stretches. But to count as hyperbolic it has to be larger in size than ε₂ in both, and no such range is 0.05 eV wide. Within that stretch it comes nearest at 2.38 eV, where ε is 3.0 + 9.9i across c and −3.6 + 11i along c."]}, "run_times": {"this_property": ["r²SCAN single point with independent-particle optics (16 atoms, 200 k-points, 100-point k-mesh for the optics, 226 bands, k·p interpolation between the k-points): 2.0 min on 4 vCPUs (AMD EPYC)."]}}